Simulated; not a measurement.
{"material": "amorphous SiO₂/largely crystalline HfO₂ with an oxide layer of 50% La and 50% Ta", "family": "dipole layers between amorphous silica and largely crystalline hafnia", "design": {"dopant": "La", "codopant": "Ta", "share": 50}, "added_cations_1e14_per_cm2": {"La": 3.63, "Ta": 3.63}, "method": "Learned potentials made this structure. NEP89 quenched the two films, and PET-MAD relaxed them, and then, with every mass set to 25 u, melted the middle of the stack at 5000 K, held it at 3200 K for 4.5 ps, cooled it to 1400 K in 9 ps and then to 100 K, and relaxed it. r²SCAN at 500 eV (PAW, Γ point, dipole correction) then relaxed it for up to 12 steps, towards 0.12 eV/Å. Atoms tagged 0 stayed where the potentials put them, and those tagged 2 moved as one body. The undoped stacks' and crystalline oxides' values were calculated beforehand in the DFT code, with the same PAW files. A threshold shift is the vacuum step of a blank, which is the same stack with a layer of HfO₂, less this stack's.", "check_against_measurements": "This method missed its check: for six elements, differences between mean shifts were 0.32 V off, where 0.25 was allowed and predicting no change gives 0.44. That supports a large change's direction, and not its size. The other quantities are unchecked.", "limits": "There is no silicon channel, gate metal or fixed charge, and the layer was put at the interface by hand. The potentials have no explicit long-range electrostatics. PET-MAD's energies favour large dipoles more than r²SCAN's do, so it probably exaggerates differences between layers. The slab's free faces can set its gap. The melt's height is fixed by an assumed volume for each oxide, which the added thickness mostly repeats.", "note": "This is one small glass. Its step scatters from glass to glass by 0.6 to 1.2 V, depending on the layer, so only the mean of many is a prediction. A state's shares are as the DFT code divides it among the atoms, and another division would give other shares.", "zero_of_the_shifts": "The blank only adds HfO₂ to HfO₂, which should shift nothing, yet its vacuum step lies 0.26 ± 0.05 V from that of the stack with no layer, for an unknown cause. So the zero of these shifts is unsure by about that much, and those from the blank were mostly more negative than the measured ones.", "threshold_shift_of_all_cells_V": {"mean": -0.384, "standard_error": 0.066, "cells": 128, "mean_from_the_stack_with_no_layer": -0.119}, "r2SCAN": {"vacuum_step_hafnia_less_silica_eV": -0.725, "slab_gap_eV": 4.138, "highest_filled_state_shares": {"O": 0.94, "Si": 0.0, "Hf": 0.05, "La": 0.0, "Ta": 0.0}, "lowest_empty_state_shares": {"O": 0.35, "Si": 0.0, "Hf": 0.1, "La": 0.08, "Ta": 0.47}, "threshold_shift_V": -0.868, "largest_force_left_eV_per_angstrom": 0.077, "dopants": {"La": {"effective_coordination_number": 5.43, "oxygen_bond_angstrom": 2.432, "share_of_its_oxygens_on_Si": 0.47, "share_of_its_oxygens_on_Hf": 0.32}, "Ta": {"effective_coordination_number": 4.68, "oxygen_bond_angstrom": 1.929, "share_of_its_oxygens_on_Si": 0.32, "share_of_its_oxygens_on_Hf": 0.42}}, "Si_O_Si_bridges": 39, "oxygens_on_one_Si": 18, "O_O_bonds": 0}, "structure_from_the_learned_potentials": {"cell_angstrom": [10.5, 10.5, 30.0], "elements": "O O O Si O O Si O O Si Si Si O O Si Si O Si O Si O Si Si Si O O Si O Si O O O Si Si O O Si O O Si O O Si O O O O O O O O O O Si O Si Si O O Si O O O O O O O O Si O O O O O O O Hf Hf Hf Hf Hf Hf O Hf O Hf O O O O Hf O Hf O O O Hf O O Hf O O O O O O Hf Hf O O O O Hf Hf O O O O O O O O O O Hf O O O O O Hf Hf Hf Hf O Hf O Hf O O O O O Hf O La O O O La O O Ta O O O O O Ta O O O La Ta O O Ta La", "tags": "100100001000001110111101111100100010100001000010111100110001100001110101211222212111111212221122221122111111212121212111212221212211222212121221111111111111111111111111", "positions_angstrom": [[2.956, 4.531, 16.709], [1.394, 6.51, 7.645], [8.62, 4.161, 5.388], [0.92, 6.277, 10.929], [8.257, 10.079, 8.928], [5.277, 7.773, 5.86], [3.845, 8.242, 6.428], [9.301, 0.424, 6.826], [5.042, 8.397, 10.326], [4.896, 7.31, 9.138], [1.675, 0.043, 9.014], [8.517, 4.153, 8.516], [9.757, 8.275, 7.559], [2.667, 0.768, 7.976], [8.649, 10.06, 10.538], [8.653, 1.514, 12.859], [6.321, 2.272, 10.081], [6.628, 7.547, 6.714], [5.116, 5.814, 9.881], [0.968, 9.236, 11.531], [2.115, 5.267, 10.488], [4.812, 8.668, 14.377], [4.367, 3.67, 6.431], [6.201, 8.327, 11.494], [10.009, 9.205, 10.794], [7.398, 3.821, 18.515], [6.607, 5.482, 10.623], [1.512, 7.677, 11.589], [2.022, 5.938, 6.263], [6.277, 7.185, 8.28], [9.655, 7.877, 15.42], [3.202, 4.806, 6.296], [3.911, 0.792, 6.966], [8.727, 9.536, 7.477], [8.991, 0.924, 11.376], [3.847, 7.892, 8.032], [7.12, 2.967, 17.105], [3.892, 2.138, 6.008], [4.679, 3.568, 8.02], [0.535, 7.675, 8.366], [0.061, 2.708, 6.557], [5.983, 9.063, 15.395], [7.195, 4.681, 6.058], [7.486, 8.92, 6.646], [1.434, 8.998, 8.61], [0.747, 5.16, 5.546], [4.041, 7.256, 14.603], [3.81, 9.864, 6.185], [0.062, 6.854, 9.681], [7.35, 9.432, 11.258], [5.495, 8.644, 12.88], [1.073, 9.752, 13.034], [7.202, 4.192, 7.596], [10.064, 4.243, 6.208], [6.929, 6.868, 11.404], [6.08, 2.694, 11.689], [5.148, 2.332, 8.948], [7.341, 6.294, 5.997], [0.371, 0.977, 8.812], [9.088, 6.399, 15.853], [1.919, 10.341, 10.644], [2.702, 7.331, 5.673], [9.688, 4.899, 7.659], [8.979, 2.593, 8.632], [5.714, 4.137, 5.58], [10.487, 5.437, 11.967], [4.613, 2.402, 12.285], [7.954, 4.968, 9.813], [9.943, 1.676, 7.681], [3.631, 2.714, 14.856], [5.21, 1.019, 7.962], [9.761, 0.487, 17.047], [10.031, 0.829, 24.612], [3.977, 5.002, 12.591], [4.785, 6.546, 17.203], [1.281, 3.222, 22.596], [3.034, 4.64, 23.077], [1.281, 1.977, 24.184], [8.287, 7.222, 24.187], [10.116, 5.404, 18.855], [6.533, 4.641, 23.077], [8.265, 3.294, 20.36], [9.681, 2.693, 13.376], [8.247, 8.021, 20.274], [3.0, 4.499, 21.079], [2.821, 0.557, 19.248], [8.232, 6.21, 19.244], [8.293, 8.471, 22.605], [6.175, 7.377, 19.615], [1.283, 5.75, 22.797], [10.034, 9.886, 23.09], [1.285, 8.472, 22.604], [10.017, 0.256, 19.062], [10.319, 7.131, 20.072], [10.037, 8.518, 24.566], [3.033, 8.52, 24.56], [8.282, 1.975, 24.182], [3.031, 3.272, 24.552], [8.413, 2.832, 16.169], [4.785, 3.592, 20.514], [10.032, 3.271, 24.557], [4.782, 0.502, 22.793], [1.306, 9.609, 18.871], [7.595, 6.613, 16.505], [2.125, 7.226, 17.107], [9.937, 3.42, 18.962], [4.754, 8.512, 20.425], [1.366, 3.396, 20.406], [4.784, 5.754, 22.789], [6.677, 1.428, 17.52], [6.53, 3.271, 24.548], [2.774, 1.623, 17.551], [3.031, 9.888, 23.086], [6.442, 5.742, 18.144], [3.038, 6.077, 24.605], [6.634, 4.472, 21.005], [8.285, 0.498, 22.798], [0.953, 1.458, 19.843], [10.005, 9.537, 20.839], [2.97, 9.701, 20.969], [3.032, 0.832, 24.608], [10.024, 4.406, 21.036], [1.28, 0.5, 22.799], [4.78, 3.228, 22.594], [6.532, 9.889, 23.086], [6.608, 9.548, 20.928], [6.534, 6.078, 24.604], [3.557, 9.698, 14.398], [8.288, 3.222, 22.596], [8.285, 5.751, 22.793], [9.907, 1.761, 15.441], [6.642, 0.488, 19.328], [4.781, 1.978, 24.178], [4.786, 7.224, 24.184], [10.033, 6.076, 24.61], [10.034, 4.637, 23.082], [10.065, 5.778, 16.966], [1.284, 7.223, 24.188], [6.114, 2.049, 20.307], [6.535, 8.52, 24.557], [3.123, 7.35, 19.748], [4.784, 8.476, 22.601], [6.53, 0.831, 24.606], [1.326, 8.355, 20.453], [3.279, 2.218, 20.194], [7.987, 9.367, 16.146], [0.619, 3.518, 15.438], [9.224, 5.418, 14.522], [6.089, 4.083, 16.508], [4.61, 5.051, 14.886], [4.73, 10.094, 19.101], [3.796, 2.638, 9.967], [3.179, 3.908, 11.397], [4.724, 4.876, 19.003], [6.364, 4.302, 11.696], [8.232, 9.377, 18.764], [7.133, 2.028, 12.707], [8.508, 1.326, 19.91], [0.208, 4.582, 13.691], [1.408, 1.211, 15.22], [1.635, 4.962, 19.017], [1.514, 5.731, 14.211], [1.702, 8.011, 14.889], [2.344, 2.753, 16.126], [8.785, 0.535, 14.19], [1.811, 3.231, 12.468], [3.143, 6.047, 18.048], [2.781, 0.996, 13.227]]}, "structure_after_r2SCAN": {"cell_angstrom": [10.5, 10.5, 30.0], "elements": "O O O Si O O Si O O Si Si Si O O Si Si O Si O Si O Si Si Si O O Si O Si O O O Si Si O O Si O O Si O O Si O O O O O O O O O O Si O Si Si O O Si O O O O O O O O Si O O O O O O O Hf Hf Hf Hf Hf Hf O Hf O Hf O O O O Hf O Hf O O O Hf O O Hf O O O O O O Hf Hf O O O O Hf Hf O O O O O O O O O O Hf O O O O O Hf Hf Hf Hf O Hf O Hf O O O O O Hf O La O O O La O O Ta O O O O O Ta O O O La Ta O O Ta La", "tags": "100100001000001110111101111100100010100001000010111100110001100001110101211222212111111212221122221122111111212121212111212221212211222212121221111111111111111111111111", "positions_angstrom": [[3.104, 4.539, 16.459], [1.394, 6.51, 7.645], [8.62, 4.161, 5.388], [0.958, 6.263, 10.843], [8.257, 10.079, 8.928], [5.277, 7.773, 5.86], [3.845, 8.242, 6.428], [9.301, 0.424, 6.826], [5.062, 8.421, 10.3], [4.896, 7.31, 9.138], [1.675, 0.043, 9.014], [8.517, 4.153, 8.516], [9.757, 8.275, 7.559], [2.667, 0.768, 7.976], [8.676, 10.057, 10.511], [8.704, 1.523, 12.747], [6.352, 2.344, 10.038], [6.628, 7.547, 6.714], [5.138, 5.814, 9.877], [0.989, 9.212, 11.494], [2.158, 5.283, 10.347], [4.843, 8.688, 14.33], [4.367, 3.67, 6.431], [6.222, 8.363, 11.466], [10.029, 9.195, 10.77], [7.496, 3.76, 18.241], [6.636, 5.513, 10.617], [1.556, 7.666, 11.5], [2.022, 5.938, 6.263], [6.277, 7.185, 8.28], [9.695, 7.841, 15.108], [3.202, 4.806, 6.296], [3.911, 0.792, 6.966], [8.727, 9.536, 7.477], [9.026, 0.954, 11.26], [3.847, 7.892, 8.032], [7.241, 2.914, 16.829], [3.892, 2.138, 6.008], [4.679, 3.568, 8.02], [0.535, 7.675, 8.366], [0.061, 2.708, 6.557], [6.011, 9.036, 15.358], [7.195, 4.681, 6.058], [7.486, 8.92, 6.646], [1.434, 8.998, 8.61], [0.747, 5.16, 5.546], [4.084, 7.264, 14.453], [3.81, 9.864, 6.185], [0.035, 6.85, 9.652], [7.387, 9.45, 11.253], [5.516, 8.747, 12.83], [1.106, 9.725, 12.99], [7.202, 4.192, 7.596], [10.064, 4.243, 6.208], [6.935, 6.899, 11.406], [6.139, 2.743, 11.65], [5.148, 2.332, 8.948], [7.341, 6.294, 5.997], [0.371, 0.977, 8.812], [9.168, 6.361, 15.579], [1.943, 10.338, 10.632], [2.702, 7.331, 5.673], [9.688, 4.899, 7.659], [8.979, 2.593, 8.632], [5.714, 4.137, 5.58], [10.527, 5.394, 11.827], [4.658, 2.482, 12.188], [7.969, 5.002, 9.793], [9.943, 1.676, 7.681], [3.751, 2.725, 14.619], [5.21, 1.019, 7.962], [9.917, 0.434, 16.795], [10.236, 0.772, 24.302], [4.01, 5.07, 12.415], [4.946, 6.51, 16.944], [1.487, 3.165, 22.286], [3.24, 4.582, 22.768], [1.487, 1.92, 23.874], [8.493, 7.164, 23.877], [10.306, 5.388, 18.553], [6.739, 4.583, 22.767], [8.454, 3.253, 20.048], [9.767, 2.667, 13.217], [8.442, 7.969, 19.987], [3.204, 4.447, 20.776], [3.024, 0.52, 18.953], [8.414, 6.137, 18.988], [8.498, 8.414, 22.295], [6.364, 7.333, 19.328], [1.489, 5.693, 22.487], [10.24, 9.828, 22.78], [1.49, 8.414, 22.294], [10.211, 0.204, 18.791], [10.504, 7.116, 19.766], [10.243, 8.46, 24.257], [3.238, 8.462, 24.25], [8.488, 1.917, 23.872], [3.236, 3.215, 24.243], [8.562, 2.825, 15.934], [4.983, 3.526, 20.217], [10.237, 3.213, 24.248], [4.988, 0.444, 22.484], [1.511, 9.577, 18.578], [7.688, 6.54, 16.246], [2.249, 7.208, 16.951], [10.052, 3.42, 18.625], [4.955, 8.482, 20.13], [1.567, 3.356, 20.121], [4.99, 5.697, 22.479], [6.834, 1.362, 17.227], [6.736, 3.214, 24.238], [3.019, 1.617, 17.292], [3.236, 9.83, 22.776], [6.612, 5.702, 17.905], [3.243, 6.02, 24.296], [6.82, 4.434, 20.7], [8.49, 0.44, 22.488], [1.137, 1.448, 19.492], [10.213, 9.503, 20.552], [3.166, 9.654, 20.667], [3.238, 0.774, 24.299], [10.24, 4.352, 20.727], [1.486, 0.442, 22.489], [4.986, 3.17, 22.284], [6.738, 9.831, 22.776], [6.807, 9.498, 20.631], [6.74, 6.02, 24.295], [3.6, 9.728, 14.373], [8.494, 3.165, 22.286], [8.491, 5.693, 22.484], [10.048, 1.742, 15.252], [6.841, 0.443, 19.04], [4.987, 1.92, 23.868], [4.991, 7.166, 23.874], [10.239, 6.018, 24.3], [10.24, 4.58, 22.772], [10.21, 5.83, 16.681], [1.49, 7.165, 23.878], [6.318, 1.989, 20.026], [6.741, 8.462, 24.248], [3.324, 7.296, 19.499], [4.989, 8.419, 22.292], [6.736, 0.774, 24.296], [1.531, 8.31, 20.149], [3.471, 2.147, 19.943], [8.094, 9.362, 15.884], [0.736, 3.506, 15.277], [9.262, 5.335, 14.298], [6.197, 3.994, 16.217], [4.761, 5.057, 14.679], [4.93, 10.056, 18.814], [3.778, 2.566, 9.918], [3.203, 3.931, 11.287], [4.886, 4.833, 18.727], [6.452, 4.34, 11.712], [8.421, 9.323, 18.48], [7.172, 2.021, 12.644], [8.707, 1.287, 19.615], [0.316, 4.541, 13.537], [1.55, 1.221, 15.022], [1.81, 4.91, 18.746], [1.57, 5.743, 14.045], [1.761, 7.992, 14.77], [2.499, 2.76, 15.911], [8.86, 0.511, 14.037], [1.847, 3.277, 12.379], [3.325, 6.015, 17.815], [2.88, 0.958, 13.084]]}, "run_times": ["melt and quench of 2 cells with the learned potential PET-MAD, 64 runs (168 atoms): 2,310 to 6,753 s each on 4 vCPUs (AMD EPYC, Intel Xeon).", "r²SCAN relaxation, 128 runs (168 atoms): 128 to 709 s each on 16 vCPUs (AMD EPYC, Intel Xeon).", "HSE06 single point, 4 runs (168 atoms): 451 to 754 s each on 16 vCPUs (AMD EPYC)."]}